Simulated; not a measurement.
{"material": "amorphous Sr₀.₆Zn₀.₄O₁ on monolayer MoSe₂", "family": "amorphous insulators on monolayer channels", "design": {"channel": "MoSe2", "host": "Sr", "guest": "Zn", "share": 0.4, "nitrogen": 0}, "what": "one cell of amorphous Sr₀.₆Zn₀.₄O₁", "formula": "Sr34Zn23O57", "method": "Quenched from the melt with the learned potential PET-MAD, which also gave the vibrations, and relaxed with its cell in r²SCAN (our DFT code). The gap with vibrations is from one snapshot, so its difference from the gap at rest is noisy. A gap is at Γ. It passes over one filled level for every 20 anions, and up to as many empty ones that are spread over fewer than ten atoms. The optical permittivity is from r²SCAN in VASP.", "check_against_measurements": {"summary": "This method failed its check, against 20 barriers for holes by photoemission on MoS₂ and WS₂ of one or more layers. A change of insulator was 1.31 eV off (root mean square), where 0.5 was allowed and predicting no change gives 1.28. The values were 1.0 eV off, and the worst, one each of TiO₂ and ZnO, 2.5 eV. Three changes of channel on silica were 0.95 eV off, against 0.57. Six conduction edges by internal photoemission were from 0.4 eV too low to 1.4 eV too high. These figures are from before hydrogen was tethered to the anions in the melt. The channel's gap, which the barrier for electrons subtracts, is unchecked, as are the density, the permittivity and the bonds.", "properties": {}}, "caveats": ["By our own rule, a cell is partly crystallised if its cations' strongest Bragg peak is over half a perfect crystal's. Glassy ones have 0.15 to 0.4 of it, and some lie between.", "The hybrid's gaps of these glasses can miss those of real films by about 2 eV either way. Silica's is 9.9 eV against a measured 8.9 (Afanas'ev and Stesmans, 2000)."], "quench_ps": 14.7, "partly_crystallised": false, "density_g_cm3": 4.702, "optical_permittivity_zz": 3.441, "gap_ev": {"r2scan": 2.192, "hse06": 3.235, "dielectric_dependent_pbe0": 4.324, "dielectric_dependent_pbe0_with_vibrations": 4.013}, "cations": {"Sr": {"anions_around": 5.618, "median_bond_angstrom": 2.532}, "Zn": {"anions_around": 3.739, "median_bond_angstrom": 1.964}}, "largest_force_left_ev_angstrom": 0.05, "structure_from_learned_potential": {"lattice_angstrom": [[12.55, 0.0, 0.0], [0.0, 12.55, 0.0], [0.0, 0.0, 12.55]], "sites_fractional": [["O", 0.5237, 0.2546, 0.9014], ["O", 0.8944, 0.5973, 0.9422], ["O", 0.8856, 0.9217, 0.0504], ["Sr", 0.7502, 0.0438, 0.4708], ["O", 0.9218, 0.0162, 0.5734], ["Zn", 0.519, 0.8654, 0.0147], ["Sr", 0.7329, 0.1773, 0.2117], ["Zn", 0.9957, 0.6372, 0.5497], ["Zn", 0.0619, 0.9525, 0.5202], ["Zn", 0.9227, 0.1704, 0.3455], ["Zn", 0.4954, 0.607, 0.5322], ["O", 0.6685, 0.0681, 0.0527], ["O", 0.2877, 0.744, 0.7093], ["O", 0.0783, 0.3614, 0.6243], ["O", 0.2911, 0.5901, 0.0988], ["Sr", 0.7254, 0.924, 0.1867], ["Sr", 0.4357, 0.3726, 0.5312], ["Zn", 0.9662, 0.4534, 0.6543], ["Zn", 0.9253, 0.0256, 0.7288], ["Sr", 0.3607, 0.5729, 0.7494], ["O", 0.12, 0.4316, 0.1221], ["Sr", 0.0197, 0.7715, 0.3647], ["Sr", 0.6958, 0.6704, 0.402], ["Sr", 0.9727, 0.3313, 0.0839], ["O", 0.1767, 0.0396, 0.5845], ["O", 0.6007, 0.4932, 0.4888], ["O", 0.1563, 0.9374, 0.1098], ["Zn", 0.5276, 0.8453, 0.4857], ["Sr", 0.2453, 0.9358, 0.2831], ["Zn", 0.4841, 0.9733, 0.2581], ["O", 0.2305, 0.7528, 0.3191], ["O", 0.0328, 0.1313, 0.7745], ["Sr", 0.2694, 0.7392, 0.5165], ["O", 0.5282, 0.5922, 0.1462], ["O", 0.0621, 0.1972, 0.3137], ["O", 0.5281, 0.2056, 0.4889], ["Sr", 0.0026, 0.0256, 0.199], ["O", 0.993, 0.6, 0.7042], ["Sr", 0.1499, 0.5814, 0.2624], ["O", 0.3812, 0.0856, 0.3035], ["O", 0.8306, 0.3964, 0.6392], ["Sr", 0.7755, 0.8759, 0.8784], ["O", 0.2653, 0.2633, 0.4792], ["O", 0.2849, 0.2098, 0.8385], ["Zn", 0.6338, 0.7951, 0.6716], ["Sr", 0.7206, 0.5532, 0.6456], ["Sr", 0.3526, 0.0877, 0.5185], ["Sr", 0.112, 0.7686, 0.7534], ["Sr", 0.398, 0.6974, 0.2521], ["O", 0.0798, 0.9504, 0.3673], ["O", 0.2263, 0.9673, 0.836], ["O", 0.662, 0.793, 0.024], ["Sr", 0.0409, 0.9693, 0.9336], ["O", 0.549, 0.6647, 0.6721], ["Sr", 0.4091, 0.8856, 0.7305], ["Sr", 0.8674, 0.7244, 0.081], ["O", 0.3521, 0.5517, 0.5527], ["O", 0.0212, 0.7012, 0.1815], ["Zn", 0.8201, 0.0733, 0.0065], ["Zn", 0.4229, 0.6079, 0.0208], ["O", 0.7443, 0.732, 0.231], ["Zn", 0.2699, 0.4398, 0.1472], ["Zn", 0.5668, 0.3977, 0.842], ["Zn", 0.8903, 0.6522, 0.8026], ["Sr", 0.6077, 0.0754, 0.8543], ["Sr", 0.8649, 0.8251, 0.6105], ["Zn", 0.836, 0.4631, 0.8883], ["O", 0.0907, 0.5942, 0.4428], ["O", 0.9008, 0.1643, 0.0975], ["O", 0.2179, 0.4748, 0.8506], ["O", 0.7103, 0.1676, 0.6419], ["Zn", 0.6314, 0.6941, 0.1396], ["O", 0.8139, 0.067, 0.8499], ["Sr", 0.8441, 0.2437, 0.7636], ["O", 0.6095, 0.0283, 0.3158], ["Sr", 0.3516, 0.372, 0.9369], ["O", 0.4768, 0.5147, 0.9089], ["O", 0.5654, 0.2598, 0.2343], ["Zn", 0.0978, 0.7986, 0.1041], ["O", 0.699, 0.4759, 0.8327], ["O", 0.4423, 0.7459, 0.9458], ["O", 0.4456, 0.8679, 0.1632], ["Zn", 0.5212, 0.163, 0.3428], ["O", 0.1145, 0.7677, 0.9542], ["Sr", 0.4866, 0.1695, 0.078], ["O", 0.4659, 0.3727, 0.717], ["O", 0.0563, 0.7972, 0.5611], ["Sr", 0.4852, 0.4265, 0.2366], ["O", 0.8499, 0.6619, 0.5093], ["Sr", 0.1203, 0.3165, 0.8033], ["Zn", 0.5686, 0.146, 0.6244], ["O", 0.4518, 0.0953, 0.7028], ["O", 0.2985, 0.4483, 0.3064], ["O", 0.7991, 0.2317, 0.388], ["O", 0.3992, 0.9005, 0.5296], ["Sr", 0.708, 0.3234, 0.513], ["Sr", 0.1989, 0.4517, 0.4997], ["Sr", 0.6036, 0.6599, 0.8712], ["Sr", 0.117, 0.5697, 0.9755], ["O", 0.8453, 0.0327, 0.3005], ["Sr", 0.0853, 0.198, 0.5235], ["O", 0.4388, 0.0009, 0.956], ["O", 0.6757, 0.8501, 0.5294], ["Zn", 0.1588, 0.0554, 0.7311], ["O", 0.5034, 0.711, 0.4132], ["O", 0.3615, 0.3194, 0.121], ["Zn", 0.3304, 0.0751, 0.8819], ["Zn", 0.4262, 0.2349, 0.768], ["Sr", 0.2497, 0.2517, 0.2885], ["O", 0.942, 0.3591, 0.8964], ["O", 0.7652, 0.7199, 0.7522], ["Sr", 0.2904, 0.8519, 0.985], ["O", 0.6034, 0.8904, 0.7851], ["O", 0.951, 0.8814, 0.7852]]}, "structure_after_r2scan": {"lattice_angstrom": [[12.735, -0.328, -0.201], [-0.328, 12.337, 0.065], [-0.201, 0.065, 12.139]], "sites_fractional": [["O", 0.5114, 0.2461, 0.8994], ["O", 0.8328, 0.6214, 0.9475], ["O", 0.8869, 0.9401, 0.0577], ["Sr", 0.759, 0.0343, 0.4646], ["O", 0.9277, 0.0216, 0.5882], ["Zn", 0.5198, 0.8584, 0.9964], ["Sr", 0.7432, 0.2231, 0.1608], ["Zn", 0.9886, 0.6214, 0.5755], ["Zn", 0.0603, 0.9448, 0.5299], ["Zn", 0.9248, 0.2297, 0.3118], ["Zn", 0.4907, 0.6189, 0.5226], ["O", 0.6895, 0.0802, 0.0371], ["O", 0.2841, 0.7331, 0.708], ["O", 0.0356, 0.3197, 0.6735], ["O", 0.2959, 0.5989, 0.0681], ["Sr", 0.72, 0.9469, 0.1787], ["Sr", 0.4245, 0.3857, 0.5151], ["Zn", 0.9598, 0.4477, 0.7137], ["Zn", 0.9362, 0.0166, 0.7494], ["Sr", 0.3845, 0.584, 0.7548], ["O", 0.1349, 0.4185, 0.1236], ["Sr", 0.9956, 0.7404, 0.3741], ["Sr", 0.6905, 0.6856, 0.4035], ["Sr", 0.9571, 0.3821, 0.1084], ["O", 0.1769, 0.037, 0.592], ["O", 0.5994, 0.5, 0.4628], ["O", 0.1462, 0.9165, 0.1373], ["Zn", 0.5275, 0.8724, 0.4607], ["Sr", 0.2294, 0.9269, 0.3113], ["Zn", 0.4621, 0.9521, 0.2493], ["O", 0.2102, 0.7315, 0.2995], ["O", 0.0531, 0.0928, 0.8215], ["Sr", 0.2558, 0.7218, 0.5173], ["O", 0.5357, 0.596, 0.1503], ["O", 0.0662, 0.2029, 0.3239], ["O", 0.5001, 0.2178, 0.468], ["Sr", 0.9967, 0.0386, 0.2114], ["O", 0.9911, 0.6038, 0.739], ["Sr", 0.1415, 0.5365, 0.3024], ["O", 0.3778, 0.0769, 0.2816], ["O", 0.8356, 0.4124, 0.6192], ["Sr", 0.7678, 0.8855, 0.8849], ["O", 0.2515, 0.2785, 0.4927], ["O", 0.2814, 0.1791, 0.8255], ["Zn", 0.6328, 0.7996, 0.6701], ["Sr", 0.716, 0.5527, 0.6404], ["Sr", 0.349, 0.0919, 0.5192], ["Sr", 0.1211, 0.7769, 0.7608], ["Sr", 0.3876, 0.6721, 0.2561], ["O", 0.0509, 0.9325, 0.3712], ["O", 0.2354, 0.9387, 0.8442], ["O", 0.6586, 0.8047, 0.0284], ["Sr", 0.0578, 0.94, 0.9595], ["O", 0.5497, 0.6615, 0.6692], ["Sr", 0.4125, 0.8776, 0.7274], ["Sr", 0.8831, 0.7359, 0.0932], ["O", 0.3507, 0.5573, 0.5523], ["O", 0.0136, 0.6488, 0.1982], ["Zn", 0.845, 0.0911, 0.9914], ["Zn", 0.4384, 0.6063, 0.0167], ["O", 0.7574, 0.7558, 0.2376], ["Zn", 0.2852, 0.4533, 0.1361], ["Zn", 0.5605, 0.3878, 0.837], ["Zn", 0.8938, 0.6921, 0.8184], ["Sr", 0.6069, 0.082, 0.8534], ["Sr", 0.8639, 0.8238, 0.6106], ["Zn", 0.8248, 0.477, 0.887], ["O", 0.0978, 0.5715, 0.4894], ["O", 0.9243, 0.1964, 0.0777], ["O", 0.2122, 0.4521, 0.8216], ["O", 0.7182, 0.1905, 0.5665], ["Zn", 0.6373, 0.7068, 0.1512], ["O", 0.8151, 0.0751, 0.8303], ["Sr", 0.8447, 0.2386, 0.7088], ["O", 0.5861, 0.9928, 0.3388], ["Sr", 0.3497, 0.3627, 0.9192], ["O", 0.4872, 0.5037, 0.9145], ["O", 0.5787, 0.2494, 0.2325], ["Zn", 0.1207, 0.7559, 0.1511], ["O", 0.6926, 0.4609, 0.8189], ["O", 0.4467, 0.7363, 0.9179], ["O", 0.4401, 0.8418, 0.1501], ["Zn", 0.525, 0.1434, 0.3363], ["O", 0.1096, 0.7457, 0.9799], ["Sr", 0.4703, 0.1673, 0.0852], ["O", 0.4432, 0.372, 0.7153], ["O", 0.0532, 0.7901, 0.5706], ["Sr", 0.5046, 0.4227, 0.2399], ["O", 0.8553, 0.6601, 0.5041], ["Sr", 0.0953, 0.2805, 0.8583], ["Zn", 0.5775, 0.1644, 0.5926], ["O", 0.4747, 0.0981, 0.6848], ["O", 0.3265, 0.4664, 0.2953], ["O", 0.8476, 0.3514, 0.282], ["O", 0.3896, 0.9004, 0.5108], ["Sr", 0.7376, 0.3604, 0.4495], ["Sr", 0.1905, 0.4414, 0.6142], ["Sr", 0.6271, 0.6482, 0.8809], ["Sr", 0.1225, 0.5529, 0.9575], ["O", 0.8285, 0.0968, 0.2918], ["Sr", 0.0805, 0.1919, 0.5277], ["O", 0.4515, 0.9975, 0.9613], ["O", 0.6783, 0.856, 0.5261], ["Zn", 0.1774, 0.0577, 0.7468], ["O", 0.5056, 0.7242, 0.4042], ["O", 0.3645, 0.3221, 0.1161], ["Zn", 0.3351, 0.0535, 0.892], ["Zn", 0.4214, 0.2224, 0.7546], ["Sr", 0.247, 0.2669, 0.2879], ["O", 0.9493, 0.4034, 0.8924], ["O", 0.7586, 0.7249, 0.7446], ["Sr", 0.2946, 0.8139, 0.0022], ["O", 0.6006, 0.8956, 0.7853], ["O", 0.9437, 0.8552, 0.8046]]}, "run_times": ["r²SCAN and HSE06 on the channel in our DFT code, 2 runs (3 to 12 atoms): 10 to 58 s each on 16 vCPUs (AMD EPYC).", "melt, quench and vibrations of the glass with PET-MAD, 6 runs (114 atoms): 1,550 to 1,658 s each on 4 vCPUs (AMD EPYC).", "r²SCAN relaxation of the glass in our DFT code, 6 runs (114 atoms): 339 to 932 s each on 16 vCPUs (AMD EPYC).", "levels of the glass in our DFT code, once with HSE06 and twice with dielectric-dependent PBE0, 6 runs (114 atoms): 404 to 827 s each on 16 vCPUs (AMD EPYC, Intel Xeon).", "melt and quench of the film with PET-MAD, 16 runs (146 atoms): 1,194 to 2,770 s each on 4 vCPUs (AMD EPYC, Intel Xeon).", "relaxation of the sheet on the film with PET-MAD and D3, 16 runs (182 atoms): 185 to 622 s each on 4 vCPUs (AMD EPYC, Intel Xeon).", "r²SCAN+rVV10 relaxation of the stack in our DFT code, 16 runs (182 atoms): 108 to 421 s each on 16 vCPUs (AMD EPYC, Intel Xeon)."]}